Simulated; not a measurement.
{"formula": "AuInGeS3", "space_group": "Cmcm", "property": "Seebeck coefficient against doping and temperature", "of": {"carriers": "electrons"}, "method": {"name": "Boltzmann equation at a constant relaxation time, on HSE06's bands with spin–orbit coupling, as our own script fitted them to its levels and r²SCAN's", "program": "The DFT code and BoltzTraP2 26.3.1", "known_error": "In our tests on 16 doped crystals with gaps under 1 eV in r²SCAN, it missed 66 measured coefficients by 20 μV/K in the median, and nine in ten by under 70. Our checks add no k-points between the lines that a note describes, so a value can occasionally be off by several times what they show, above all where many bands cross near an edge, as in a supercell."}, "notes": ["Each mass is that of one parabolic band with as many electrons and the same conductivity or Seebeck coefficient.", "The values without an axis are for grains of all orientations side by side.", "While one sign of carrier conducts, the coefficient depends on how the relaxation time changes with energy, and not on its length. The second set of values has scattering in proportion to the density of states, which in doped crystals missed measurements by more, nearly always falling short, and sometimes had the wrong sign.", "Doping only moves the Fermi level in the static crystal's bands, which is crude at 10²¹ per cm³. Phonon drag and polarons are left out, and whether the crystal can be so doped or so heated isn't calculated."], "values": {"net_doping_per_cm3": [1e+18, 1e+19, 1e+20, 1e+21], "seebeck_coefficient_microvolt_per_K": {"300 K": [-363, -188, -84, -47], "600 K": [-497, -306, -149, -84], "900 K": [-581, -386, -212, -115]}, "seebeck_coefficient_with_scattering_by_density_of_states_microvolt_per_K": {"300 K": [-288, -109, -42, 36], "600 K": [-396, -207, -76, 28], "900 K": [-469, -276, -112, 9]}, "seebeck_coefficient_by_axis_microvolt_per_K": {"a": {"300 K": [-373, -197, -83, -36], "600 K": [-502, -310, -148, -67], "900 K": [-579, -384, -206, -96]}, "b": {"300 K": [-329, -149, -75, null], "600 K": [-455, -267, -133, -77], "900 K": [-546, -355, -193, -110]}, "c": {"300 K": [-397, -224, -92, -68], "600 K": [-529, -335, -161, -113], "900 K": [-611, -415, -236, -145]}}, "conductivity_over_relaxation_time_1e18_per_ohm_m_s": {"300 K": [0.093, 0.89, 7.9, 54], "600 K": [0.083, 0.81, 7.6, 52], "900 K": [0.074, 0.73, 6.9, 49]}, "conductivity_over_relaxation_time_by_axis_1e18_per_ohm_m_s": {"a": {"300 K": [0.14, 1.4, 13, 87], "600 K": [0.13, 1.3, 12, 81], "900 K": [0.12, 1.2, 11, 73]}, "b": {"300 K": [0.092, 0.78, 4.2, null], "600 K": [0.059, 0.55, 4.1, 23], "900 K": [0.044, 0.43, 3.6, 22]}, "c": {"300 K": [0.047, 0.5, 6.4, 50], "600 K": [0.056, 0.57, 6.2, 52], "900 K": [0.058, 0.58, 5.8, 51]}}, "undoped_seebeck_coefficient_microvolt_per_K": {"600 K": null, "900 K": null}, "undoped_seebeck_coefficient_with_scattering_by_density_of_states_microvolt_per_K": {"600 K": null, "900 K": null}, "undoped_seebeck_coefficient_by_axis_microvolt_per_K": {"a": {"600 K": null, "900 K": null}, "b": {"600 K": null, "900 K": null}, "c": {"600 K": null, "900 K": null}}, "undoped_conductivity_over_relaxation_time_1e18_per_ohm_m_s": {"600 K": null, "900 K": 0.003}, "undoped_conductivity_over_relaxation_time_by_axis_1e18_per_ohm_m_s": {"a": {"600 K": 3.7e-05, "900 K": 0.0038}, "b": {"600 K": null, "900 K": null}, "c": {"600 K": null, "900 K": null}}, "undoped_carriers_of_each_sign_per_cm3": {"600 K": 220000000000000.0, "900 K": 2.5e+16}, "fermi_level_above_the_conduction_band_bottom_eV": {"300 K": [-0.04, 0.03, 0.17, 0.46], "600 K": [-0.15, -0.02, 0.14, 0.43], "900 K": [-0.29, -0.11, 0.1, 0.4]}, "conductivity_mass_in_electron_masses": {"300 K": [0.3, 0.32, 0.36, 0.52], "600 K": [0.34, 0.35, 0.37, 0.54], "900 K": [0.38, 0.39, 0.41, 0.58]}, "seebeck_mass_in_electron_masses": {"300 K": [0.36, 0.4, 0.63, 1.6], "600 K": [0.51, 0.53, 0.65, 1.5], "900 K": [0.66, 0.67, 0.77, 1.4]}, "highest_power_factor_over_relaxation_time_1e10_W_per_m_K2_s": {"300 K": 12, "600 K": 37, "900 K": 65}, "doping_at_that_power_factor_per_cm3": {"300 K": 1e+21, "600 K": 1e+21, "900 K": 1e+21}, "seebeck_coefficient_at_that_power_factor_microvolt_per_K": {"300 K": -47, "600 K": -84, "900 K": -115}, "with_a_coefficient_of_at_least_100_microvolt_per_K": {"highest_power_factor_over_relaxation_time_1e10_W_per_m_K2_s": {"300 K": 5.3, "600 K": 19}, "doping_at_that_power_factor_per_cm3": {"300 K": 7e+19, "600 K": 3e+20}, "seebeck_coefficient_at_that_power_factor_microvolt_per_K": {"300 K": -100, "600 K": -101}}, "gap_of_these_bands_eV": 1.23}, "structure": {"cell": {"a": 3.762, "b": 13.667, "c": 10.082}, "sites": [["Au", "4c", 0, 0.3369, 0.25], ["In", "4a", 0, 0, 0], ["Ge", "4c", 0, 0.6808, 0.25], ["S", "4c", 0, 0.0597, 0.25], ["S", "8f", 0, 0.3684, 0.0223]], "relaxed_in": "r²SCAN", "starting_structure": "a calculated one from the Open Quantum Materials Database"}, "ground_state": {"method": "r²SCAN", "program": "dft", "energy_above_hull_meV_per_atom": 81, "magnetic_order": "none"}, "notes_on_the_results": {"notes": ["The bands are r²SCAN's, corrected by a fit to HSE06's own levels at 39 k-points. Near the edges the fit misses a point that is left out of it by about 4 meV, on average.", "The bands have a gap of 1.23 eV, against a gap of 0.87 eV in r²SCAN with spin–orbit coupling.", "Within 0.3 eV of their bottom, the conduction bands have minima at Γ (one valley) and at Γ (one valley, 0.13 eV higher).", "The sums count the calculated bands' states within 1.2 eV of the band edges, with BoltzTraP2's limit on the Fermi function's argument (fd._FD_XMAX) set to 60. For the second set, our script finds the mean squared velocity at each energy in bins of 0.005 meV, on up to eight randomly shifted k-meshes.", "BoltzTraP2 interpolated the bands from 867 k-points that symmetry leaves distinct, and misses further points near the edges by about 2 meV. The crystal's lattice planes lie up to 10.1 Å apart, so each k-point near a band edge was put on a line of 16 across the zone, at right angles to those planes. As a check, the sums were repeated with lines of half as many, and with a Fourier series that is smoother from one line to the next, each time with other random shifts. That changes the given tables of Seebeck coefficients and conductivities by 5% or less, with a coefficient's size taken as at least 86 μV/K and at most 500. Any that it changes by over 5%, or doesn't give, is null, as is an axis's coefficient wherever its conductivity is. So is any mass or power factor that rests on one, or itself changes by over 10%, or whose best doping isn't settled.", "The undoped values hang on the gap, and the coefficient above all on the assumption that electrons and holes have the same relaxation time. At 600 and 900 K they hold only for a perfect crystal, since a real one's defects can outnumber so few carriers. At 300 K so few carriers cross the gap that they aren't given.", "The highest power factor is sought among the dopings of 10¹⁷ to 10²¹ per cm³ that give the coefficient the carriers' own sign, and leave the Fermi level within 0.5 eV of the gap. At 300, 600 and 900 K it is still rising at one of those limits. At 300 and 600 K its coefficient is under 100 μV/K in size, so the carriers' own conduction of heat would leave a poor thermoelectric.", "The remaining notes are on the crystal's structure and ground state.", "At its size, the gap in r²SCAN is typically 20 to 40% too narrow, by our tests, and can be under half the real one."]}, "run_times": {"this_property": ["r²SCAN+SOC single point with band energies, 5 runs (12 atoms, 96 k-points): from 20 s (bands at 18 k-points) to 56 s (bands at 115 k-points) on 16 vCPUs (Intel Xeon), summing to 3.0 min.", "Gaussian-process model of a hybrid's correction to the bands, 3 runs: 1 s each on 4 vCPUs (AMD EPYC), summing to 3 s.", "HSE06+SOC single point with band energies, 2 runs (12 atoms, 20 k-points, light settings): 2.6 min (bands at 18 k-points) and 2.9 min (bands at 12 k-points) on 16 vCPUs (Intel Xeon).", "r²SCAN+SOC single point with band energies, 6 runs (12 atoms, 96 k-points, bands at 110 k-points): 91 s to 2.0 min each on 16 vCPUs (Intel Xeon), summing to 11 min.", "BoltzTraP2, band interpolation and Boltzmann transport, 3 runs (12 atoms, 8 bands): from 21 s to 43 s (both of those: 867 irreducible k-points) on 4 vCPUs (AMD EPYC), summing to 98 s.", "BoltzTraP2, band interpolation and search for valleys (12 atoms, 8 bands, 213 irreducible k-points): 11 s on 4 vCPUs (AMD EPYC).", "Together these used 5.2 vCPU-hours."]}}